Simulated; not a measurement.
{"formula": "Ca2SnTe3", "space_group": "Immm", "property": "band gap", "method": {"name": "HSE06, without phonons or spin–orbit coupling, but for the values that name the coupling", "program": "dft", "known_error": "In our tests on 150 semiconductors to which it gave 1 to 4 eV, HSE06 missed the measured gap by 0.3 eV on average, and was up to about 1 eV too narrow in ionic ones."}, "notes": ["HSE06's band edges were sought on its k-mesh, at points where the ground state's bands lie at or near their edges, and where its own levels pointed to a narrower gap. So a place that symmetry doesn't fix is usually taken from those bands, and is only rough.", "The change that spin–orbit coupling makes to the gap is from HSE06 made self-consistent with it.", "In our tests on 16 gaps under 4 eV, HSE06 with the coupling was 0.2 eV narrower than measured on average, and it can be 1 eV narrower in an ionic crystal.", "Coordinates of k are in the reciprocal axes of the conventional cell."], "values": {"band_gap_eV": 1.55, "gap_type": "indirect", "valence_top_at": "near k = (0.08, 0.5, 0.5)", "conduction_bottom_at": "zone-boundary point k = (0.5, 0.5, 0)", "least_direct_gap_eV": 1.62, "least_direct_gap_at": "zone-boundary point k = (0.5, 0.5, 0)", "band_gap_with_spin_orbit_eV": 1.49, "least_direct_gap_with_spin_orbit_eV": 1.57}, "structure": {"cell": {"a": 4.493, "b": 6.347, "c": 13.545}, "sites": [["Ca", "4i", 0, 0, 0.3342], ["Sn", "2a", 0, 0, 0], ["Te", "2d", 0.5, 0, 0.5], ["Te", "4j", 0.5, 0, 0.1673]], "relaxed_in": "r²SCAN+rVV10", "starting_structure": "a calculated one from the Alexandria database"}, "ground_state": {"method": "r²SCAN+rVV10", "program": "dft", "energy_above_hull_meV_per_atom": 27, "band_gap_eV": 1.32, "band_gap_with_spin_orbit_eV": 1.25, "magnetic_order": "none"}, "run_times": {"this_property": ["HSE06 single point with band energies, 2 runs (6 atoms): 14 s (32 k-points, bands at 2 k-points) and 23 s (72 k-points, bands at 5 k-points) on 16 vCPUs (AMD EPYC).", "HSE06+SOC single point with band energies (6 atoms, 32 k-points, bands at 2 k-points): 87 s on 16 vCPUs (AMD EPYC).", "Together these used 33 vCPU-minutes."]}}